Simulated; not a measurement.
{"formula": "YMgAu2Zn2", "space_group": "P-3m1", "property": "relaxed structure and formation energy", "method": {"name": "r²SCAN", "program": "our DFT code", "known_error": "On alloys and other crystals with few anions or none in our tests, it missed measured formation enthalpies by 0.05 eV per atom and volumes by 1.5% on average. Its competing phases and elements may have used any of our builds. Put on one zero, their energies agreed within 0.13 meV per atom in nine of ten, but about one magnetic run in fifty ended in another state."}, "notes": ["A learned potential took the relaxation's first steps, and DFT finished it. No distortion of lower symmetry was looked for, except any that an order of spins or orbitals brings, so the crystal may be unstable against one.", "The values with spin–orbit coupling rest on a further run, with no atom moved. All the others leave it out. In our tests on six compounds, our DFT code and VASP differed by 0.01 eV per atom on average in the coupling's effect on the formation energy.", "The hull is built from a list of measured and predicted phases of these elements, in the same method. Most of those were relaxed by a learned potential and then loosely by DFT, which in a few left the potential's cell as it was.", "In our tests the cohesive energies of 22 transition metals missed by 0.4 eV per atom on average, and a compound carries its elements' errors in proportion.", "The states at the Fermi level are averaged over about 0.1 eV.", "The formation energy is relative to hcp Y (ferromagnetic in r²SCAN, unlike the real metal; the moments lower that metal by about 40 meV per Y atom), hcp Mg, fcc Au and hcp Zn.", "Our list of phases has no other structure of this formula, so none was compared."], "structure": {"cell": {"a": 4.456, "c": 6.604}, "sites": [["Y", "1a", 0, 0, 0], ["Mg", "1b", 0, 0, 0.5], ["Au", "2d", "1/3", "2/3", 0.2716], ["Zn", "2d", "1/3", "2/3", 0.7104]], "relaxed_in": "r²SCAN", "before_relaxation": {"source": "a calculated one from the Alexandria database", "space_group": "P-3m1", "cell": {"a": 4.52, "c": 6.584}, "sites": [["Y", "1a", 0, 0, 0], ["Mg", "1b", 0, 0, 0.5], ["Au", "2d", "1/3", "2/3", 0.2681], ["Zn", "2d", "1/3", "2/3", 0.7145]]}}, "values": {"formation_energy_eV_per_atom": -0.608, "energy_above_hull_meV_per_atom": 0, "cohesive_energy_eV_per_atom": 3.21, "band_gap_eV": 0.0, "states_at_fermi_level_per_eV_per_atom": 0.42, "unenhanced_sommerfeld_coefficient_mJ_per_K2_per_mol_of_atoms": 0.98, "density_g_per_cm3": 9.33, "volume_Å3_per_atom": 18.93, "magnetic_order": "none", "formation_energy_with_spin_orbit_eV_per_atom": -0.629, "band_gap_with_spin_orbit_eV": 0.0, "states_at_fermi_level_with_spin_orbit_per_eV_per_atom": 0.42, "dimensions_of_bonding": 3, "is_polar": false, "nearest_neighbours_Å": {"Au–Zn": 2.58, "Mg–Zn": 2.92, "Y–Au": 3.14}, "neighbours": {"Y": "6 Au at 3.14 Å, 6 Zn at 3.21 Å and 2 Mg at 3.30 Å", "Mg": "6 Zn at 2.92 Å, 6 Au at 2.98 Å and 2 Y at 3.30 Å", "Au": "4 Zn (3 at 2.58 and 1 at 2.90 Å), 3 Mg at 2.98 Å and 3 Y at 3.14 Å", "Zn": "4 Au (3 at 2.58 and 1 at 2.90 Å), 3 Mg at 2.92 Å and 3 Y at 3.21 Å"}, "shortest_distances_of_other_pairs_Å": {"Zn–Zn": 3.79, "Au–Au": 3.96}, "lowest_mixture_of_other_formulas": [{"formula": "MgAu", "space_group": "Pm-3m", "share_of_atoms": 0.333, "formation_energy_eV_per_atom": -0.61, "structure_is_from": "the Materials Project"}, {"formula": "YAuZn", "space_group": "Pnma", "share_of_atoms": 0.326, "formation_energy_eV_per_atom": -0.749, "structure_is_by_analogy": true}, {"formula": "Y3Au4Zn7", "space_group": "C2/m", "share_of_atoms": 0.203, "formation_energy_eV_per_atom": -0.577, "structure_is_from": "Alexandria"}, {"formula": "Y2Zn17", "space_group": "R-3m", "share_of_atoms": 0.138, "formation_energy_eV_per_atom": -0.283, "structure_is_from": "the Materials Project"}], "energy_above_that_mixture_meV_per_atom": -4}, "notes_on_the_results": {"notes": ["The relaxed crystal is itself among the listed phases, one from Alexandria.", "No lower state came from starting with parallel or opposed spins."]}, "run_times": {"relaxation_and_ground_state": ["The learned potential PET-MAD, first guess at the structure, which DFT may not use (6 atoms): 18 s on 4 vCPUs (AMD EPYC).", "Our DFT code, r²SCAN single point, 8 runs: from 7 s (6 atoms, 384 k-points, light settings) to 16 s (12 atoms, 192 k-points, spin-polarised, light settings) on 4 vCPUs (Intel Xeon), summing to 84 s.", "Our DFT code, r²SCAN single point, 2 runs (12 atoms, spin-polarised, light settings): 7 s (192 k-points) and 9 s (256 k-points) on 16 vCPUs (AMD EPYC).", "Our DFT code, r²SCAN relaxation (6 atoms, 450 k-points, 6 steps): 17 s on 4 vCPUs (Intel Xeon).", "Our DFT code, r²SCAN single point with band energies (6 atoms, 450 k-points, bands at 254 k-points): 25 s on 4 vCPUs (Intel Xeon).", "Our DFT code, r²SCAN single point with density of states (6 atoms, 240 k-points, 1,920-point k-mesh for the density of states): 13 s on 4 vCPUs (Intel Xeon).", "Our DFT code, r²SCAN+SOC single point with density of states (6 atoms, 240 k-points, 1,920-point k-mesh for the density of states): 26 s on 16 vCPUs (Intel Xeon).", "Together these used 22 vCPU-minutes."]}}